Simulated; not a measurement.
{"formula": "Sr3Pd3Al8", "space_group": "Immm", "property": "relaxed structure and formation energy", "method": {"name": "r²SCAN", "program": "dft", "known_error": "On alloys and other crystals with few anions or none in our tests, it missed measured formation enthalpies by 0.05 eV per atom and volumes by 1.5% on average. Its competing phases and elements may have used any of our builds. Put on one zero, their energies agreed within 0.13 meV per atom in nine of ten, but about one magnetic run in fifty ended in another state."}, "notes": ["A learned potential took the relaxation's first steps, and DFT finished it. No distortion of lower symmetry was looked for, except any that an order of spins or orbitals brings, so the crystal may be unstable against one.", "The hull is built from a list of measured and predicted phases of these elements, in the same method. Most of those were relaxed by a learned potential and then loosely by DFT, which in a few left the potential's cell as it was.", "In our tests the cohesive energies of 22 transition metals missed by 0.4 eV per atom on average, and a compound carries its elements' errors in proportion.", "The states at the Fermi level are averaged over about 0.1 eV.", "A label such as Sr1 counts that element's sites, in the structure's order.", "The formation energy is relative to fcc Sr (ferromagnetic in r²SCAN, unlike the real metal; the moments lower that metal by about 8 meV per Sr atom), fcc Pd (ferromagnetic in r²SCAN, unlike the real metal; the moments lower that metal by about 10 meV per Pd atom) and fcc Al.", "Our list of phases has no other structure of this formula, so none was compared."], "values": {"formation_energy_eV_per_atom": -0.532, "energy_above_hull_meV_per_atom": 77, "cohesive_energy_eV_per_atom": 3.85, "band_gap_eV": 0.0, "states_at_fermi_level_per_eV_per_atom": 0.28, "unenhanced_sommerfeld_coefficient_mJ_per_K2_per_mol_of_atoms": 0.66, "density_g_per_cm3": 4.42, "volume_Å3_per_atom": 21.43, "magnetic_order": "none", "dimensions_of_bonding": 3, "is_polar": false, "nearest_neighbours_Å": {"Pd–Al": 2.53, "Sr–Pd": 3.15, "Sr–Al": 3.28}, "neighbours": {"Sr1": "12 Al (4 at 3.39 and 8 at 3.68 Å), 4 Pd at 3.52 Å and 4 Sr (2 at 4.11 and 2 at 4.39 Å)", "Sr2": "4 Pd (2 at 3.15 and 2 at 3.45 Å), 10 Al (4 at 3.28, 4 at 3.34 and 2 at 3.58 Å) and 1 Sr at 4.11 Å", "Pd1": "4 Al at 2.64 Å and 4 Sr at 3.15 Å", "Pd2": "6 Al (2 at 2.53 and 4 at 2.61 Å), 2 Pd at 3.41 Å and 4 Sr (2 at 3.45 and 2 at 3.52 Å)", "Al1": "3 Pd (2 at 2.61 and 1 at 2.64 Å), 4 Al (1 at 2.70, 1 at 2.72 and 2 at 2.74 Å) and 3 Sr (2 at 3.28 and 1 at 3.39 Å)", "Al2": "1 Pd at 2.53 Å, 3 Al (1 at 2.70 and 2 at 2.74 Å) and 5 Sr (2 at 3.34, 1 at 3.58 and 2 at 3.68 Å) [3 more Al at 3.29 to 3.58 Å]"}, "lowest_mixture_of_other_formulas": [{"formula": "SrPdAl2", "space_group": "Cmcm", "share_of_atoms": 0.476, "formation_energy_eV_per_atom": -0.665, "structure_is_by_analogy": true}, {"formula": "SrPd2Al5", "space_group": "Immm", "share_of_atoms": 0.381, "formation_energy_eV_per_atom": -0.655, "structure_is_from": "OQMD"}, {"formula": "SrAl2", "space_group": "Imma", "share_of_atoms": 0.143, "formation_energy_eV_per_atom": -0.3, "structure_is_from": "the Materials Project"}], "energy_above_that_mixture_meV_per_atom": 77}, "structure": {"cell": {"a": 4.395, "b": 10.729, "c": 12.726}, "sites": [["Sr", "2a", 0, 0, 0], ["Sr", "4i", 0, 0, 0.3228], ["Pd", "2d", 0.5, 0, 0.5], ["Pd", "4h", 0, 0.2436, 0.5], ["Al", "8l", 0, 0.2895, 0.1068], ["Al", "8l", 0, 0.3333, 0.3159]], "relaxed_in": "r²SCAN", "before_relaxation": {"source": "a calculated one from the Alexandria database", "space_group": "Immm", "cell": {"a": 4.447, "b": 10.517, "c": 12.767}, "sites": [["Sr", "2a", 0, 0, 0], ["Sr", "4i", 0, 0, 0.324], ["Pd", "2d", 0.5, 0, 0.5], ["Pd", "4h", 0, 0.2427, 0.5], ["Al", "8l", 0, 0.2854, 0.1107], ["Al", "8l", 0, 0.35, 0.3206]]}}, "notes_on_the_results": {"notes": ["No moments survive from a start with parallel spins.", "Its electrons could fill whole bands, but these overlap the next by at least 1.42 eV."]}, "run_times": {"relaxation_and_ground_state": ["The learned potential PET-MAD, first guess at the structure, which DFT may not use (14 atoms): 15 s on 4 vCPUs (AMD EPYC).", "r²SCAN single point, 2 runs (14 atoms): 14 s (135 k-points, light settings) and 15 s (45 k-points, spin-polarised) on 4 vCPUs (AMD EPYC).", "r²SCAN single point, 2 runs (14 atoms): 8 s (288 k-points) and 9 s (135 k-points, spin-polarised, light settings) on 16 vCPUs (AMD EPYC).", "r²SCAN relaxation, 2 runs (14 atoms): 11 s (135 k-points, 6 steps) and 16 s (288 k-points, 5 steps) on 16 vCPUs (AMD EPYC).", "r²SCAN single point with band energies (14 atoms, 135 k-points, bands at 135 k-points): 12 s on 16 vCPUs (AMD EPYC).", "Together these used 18 vCPU-minutes."]}}